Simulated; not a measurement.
{"formula": "Ba2Pd4GeSb3", "space_group": "P-4m2", "property": "orbital make-up of the electronic states", "method": {"name": "r²SCAN, with Löwdin's projections of the states", "program": "our DFT code", "known_error": "In our tests on 61 crystals, our DFT code and VASP agreed within 0.05 eV on a centre and 1 point on a share nine times in ten, but another choice of orbitals often changes a share by 10 to 60% of itself, and typically moves a centre by 0.1 eV, or by 0.3 for an early metal's d and 0.7 for a metal's p."}, "notes": ["Our DFT code projects the states on free atoms' orbitals, made orthogonal by Löwdin's method, and our own script averages over energy, so counts and shares are approximate.", "A shell's centre is the mean energy of the middle 80% of its filled states, over all its element's atoms, and its marks are the means around their 10% and 90% points. Its count includes its share of the bonds, so a formally empty shell has one too.", "Energies are from the Fermi level, and states are counted down to −12 eV, or −17 for Ba 5p, Ge 4s, Ge 4p, Sb 5s and Sb 5p. A shell may have gaps between its marks, so its centre is a mean and needn't be a level. Weight in a distant band can pull a mark far out, and the centre too.", "Densities of states are of both spins, and are converged to about 5%, except beside narrow peaks and in dips. Those at the Fermi level are averaged over about 0.1 eV, so beside a steep edge they take in its tail.", "The rest of the states lies in shells that aren't named, such as most elements' outer s, or in no orbital, as between the atoms. Most metals' empty p shells aren't projected on, so their neighbours' counts and shares take in part of that weight.", "The empty d shell of Ba is projected on for the shares, and not for the counts.", "The d shell of Ba is wide enough to take in part of the neighbours' states, so its weight at the Fermi level can be too high.", "These states are calculated without spin–orbit coupling, which would split Ba 5p and Sb 5p."], "structure": {"cell": {"a": 4.701, "c": 10.726}, "sites": [["Ba", "2g", 0, 0.5, 0.2516], ["Pd", "1a", 0, 0, 0], ["Pd", "1b", 0.5, 0.5, 0], ["Pd", "2g", 0, 0.5, 0.6172], ["Ge", "1c", 0.5, 0.5, 0.5], ["Sb", "1d", 0, 0, 0.5], ["Sb", "2g", 0, 0.5, 0.874]], "relaxed_in": "r²SCAN", "starting_structure": "a calculated one from the Alexandria database"}, "values": {"filled_shells": {"Ba 5p": {"electrons_per_atom": 6.0, "centre_eV": -13.34, "lower_mark_eV": -13.5, "upper_mark_eV": -12.3}, "Pd 4d": {"electrons_per_atom": 9.4, "centre_eV": -3.14, "lower_mark_eV": -4.5, "upper_mark_eV": -1.6}, "Ge 4s": {"electrons_per_atom": 1.7, "centre_eV": -8.01, "lower_mark_eV": -9.8, "upper_mark_eV": -2.0}, "Ge 4p": {"electrons_per_atom": 2.9, "centre_eV": -2.68, "lower_mark_eV": -6.3, "upper_mark_eV": -0.4}, "Sb 5s": {"electrons_per_atom": 1.7, "centre_eV": -9.57, "lower_mark_eV": -10.6, "upper_mark_eV": -4.4}, "Sb 5p": {"electrons_per_atom": 3.7, "centre_eV": -3.0, "lower_mark_eV": -5.1, "upper_mark_eV": -0.5}}, "states_at_the_fermi_level_per_eV_per_atom": 0.52, "mean_states_per_eV_per_atom_in_ranges_from_the_fermi_level": {"−1.5 to 0 eV": 0.6, "−0.3 to 0 eV": 0.55, "0 to 0.3 eV": 0.48, "0 to 1.5 eV": 0.37}, "shares_at_the_fermi_level_percent": {"Sb 5p": 36, "Pd 4d": 27, "Ba 5d": 18, "Ge 4p": 8, "Sb 5s": 2, "Ge 4s": 2, "the rest": 6}, "states_at_the_fermi_level_per_eV_per_atom_of_its_element": {"Ba 5d": 0.47, "Pd 4d": 0.35, "Ge 4s": 0.12, "Ge 4p": 0.44, "Sb 5s": 0.043, "Sb 5p": 0.63}}, "ground_state": {"method": "r²SCAN", "program": "our DFT code", "energy_above_hull_meV_per_atom": 16, "magnetic_order": "none"}, "notes_on_the_results": {"notes": ["Within 1.5 eV of the Fermi level the density of states, per eV and atom and averaged over about 0.1 eV, is highest (0.80) at −1.05 eV. Within 1.5 eV of the Fermi level it is lowest (0.27) at the upper end of that range."]}, "run_times": {"this_property": ["Our DFT code, r²SCAN single point with density of states, 2 runs (10 atoms, 256 k-points, 1,176-point k-mesh for the density of states): 40 to 46 s each on 16 vCPUs (AMD EPYC).", "Of these, the runs added for the analysis of the shells (methods run: r²SCAN) used 11 vCPU-minutes.", "Of these, the runs added for the analysis of the Fermi level (methods run: r²SCAN) used 12 vCPU-minutes.", "A calculation may also rest on runs that weren't added for it."]}}